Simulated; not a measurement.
{"formula": "Cu6SnO8", "space_group": "Fm-3m", "property": "magnetic ground state among collinear orders", "method": {"name": "r²SCAN+U (U = 3 eV on Cu)", "program": "dft", "known_error": "It can choose the wrong order, or give one to a crystal that really has none, and on three antiferromagnets of divalent Cu in our tests, r²SCAN with a U made the strongest coupling 1.3 to 1.9 times the measured one. Its competing phases and elements may have used one too. Put on one zero, their energies agreed within 0.13 meV per atom in nine of ten, but about one magnetic run in fifty ended in another state."}, "notes": ["The moments are spins alone, and a site's is that within a sphere whose radius is about 0.4 of its atom's shortest bond.", "The values with spin–orbit coupling rest on a further run, with no atom moved and the spins started along c. All the others leave it out.", "In our tests on ten oxides and oxychlorides of divalent Cu, the gap in r²SCAN with a U missed measured ones by 0.4 eV on average, and was from 1.0 too narrow to 0.4 too wide."], "caution": "Some of these results are doubtful; see the notes after them.", "values": {"magnetic_order": "antiferromagnetic", "kind_of_order_is_decided_in_this_method": true, "net_moment_μB_per_formula_unit": 0.0, "site_moments_μB": {"Cu": [0.62, -0.62], "O": [0.06, -0.06]}, "with_spin_orbit": {"sizes_of_spin_moments_μB": {"Cu": 0.62}}, "without_it_on_the_same_k_points": {"sizes_of_spin_moments_μB": {"Cu": 0.62}}, "list_of_orders": [{"order": "spins opposed in half of the Cu–Cu pairs at 3.25 Å, all at 4.59 Å and half at 5.62 Å", "energy_meV_per_magnetic_atom": -44}, {"order": "the ground state's order (spins opposed in 2/3 of the Cu–Cu pairs at 3.25 Å, 4/9 at 4.59 Å and 1/3 at 5.62 Å)", "energy_meV_per_magnetic_atom": -42}, {"order": "spins opposed in half of the Cu–Cu pairs at 3.25 Å, 2/3 at 4.59 Å and half at 5.62 Å", "energy_meV_per_magnetic_atom": -37}, {"order": "spins opposed in 2/3 of the Cu–Cu pairs at 3.25 Å, 1/3 at 4.59 Å and 2/3 at 5.62 Å", "energy_meV_per_magnetic_atom": -36}, {"order": "parallel spins", "energy_meV_per_magnetic_atom": 0}]}, "structure": {"cell": {"a": 9.167}, "sites": [["Cu", "24d", 0, 0.25, 0.25], ["Sn", "4a", 0, 0, 0], ["O", "32f", 0.1391, 0.1391, 0.1391]], "relaxed_in": "r²SCAN+U (U = 3 eV on Cu)", "starting_structure": "a calculated one from the Materials Project"}, "ground_state": {"method": "r²SCAN+U", "program": "dft", "energy_above_hull_meV_per_atom": 57}, "notes_on_the_results": {"notes": ["By their coarse meshes of k-points, the list's energies can be several meV off.", "The crystal's relaxation began in space group R-3m with 15 atoms in the primitive cell, and ended within 0.03 Å of the higher symmetry of space group Fm-3m.", "Spins are opposed in 2/3 of the Cu–Cu pairs at 3.24 Å and in 4/9 at 4.58 Å.", "This is the lowest state found from 11 collinear starts. The list's distances and energies, per Cu, are from rougher runs with fewer k-points, on the structure relaxed from parallel spins. With the two compared states relaxed and with the full k-points, this state lies 48 meV per Cu below parallel spins. The order that is lowest in the list ends 2.1 meV per Cu above this one. The list leaves out further states, from −35 up.", "In its magnetic order, a distortion shifts atoms by up to 0.07 Å, which is averaged out in the structure that is given.", "The electrons with a U may settle in several states, and this is the lowest that a search found in this cell."]}}